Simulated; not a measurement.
{"reaction": "BH2(nPr) → BH3 + propene", "what": "β-Hydride elimination from nPr in propylborane, in the gas", "ligands": {"nPr": "propyl"}, "about": "Each species is calculated as one uncharged molecule in vacuum, in its lowest form found, whatever its form in a real solid, liquid or vapour. Molecules are chosen to fill series, and some have never been made.", "series": ["β-Hydride elimination from nPr in MH2(nPr), in the gas", "β-Hydride elimination from X in BH2X, in the gas", "β-Hydride elimination from nPr in B(nPr)Z2, in the gas"], "method": {"program": "The DFT code, in Gaussian basis sets, with all electrons and scalar relativity (X2C).", "structures": "Shapes, conformers and spins were searched with the learned potential OrbMol-v2. The lowest few of each spin were then relaxed in PBE0-D3(BJ), which also gave the harmonic vibrations. That used x2c-TZVPPall on C and H, and the energies' basis on other atoms.", "energies": "Single points on those structures, each with a search for lower electronic states, in x2c-TZVPPall (quadruple zeta from K on) with added diffuse functions, and with no counterpoise correction. Open shells are unrestricted, and so is a singlet where that lowers it. Each species has the spin that is lowest in ωB97M-V, which is the main method. ωB97M(2) is a double hybrid.", "CCSD(T)": "On restricted Hartree–Fock orbitals, in x2c-TZVPPall, plus MP2's change on going to x2c-QZVPPall with added diffuse functions. Hf to Hg instead have cc-pwCVTZ-PP and cc-pwCVQZ-PP, with core potentials. The valence is correlated, with any shells just under it, and the rest is frozen. It isn't extrapolated to a complete basis.", "thermal_terms": "An ideal gas at 1 bar, of rigid rotors with PBE0-D3(BJ)'s unscaled harmonic vibrations. The entropy of modes under about 100 cm⁻¹ is damped by Grimme's formula. Only one conformer counts, so entropies and free energies of floppy molecules are rough. All the methods share these terms, and the spin–orbit shift.", "charges_and_bond_orders": "Intrinsic charges and spin populations come from the DFT code's own form of intrinsic atomic orbitals, and bond orders are Wiberg–Mayer indices in similar orbitals.", "spin_orbit_coupling": "Only degenerate radicals' first-order lowering is counted, from their PBE0 orbitals, or for a free atom from the DFT code's built-in PBE atom."}, "check_against_measurements": "This kind of step is unchecked, as the check had no such case. On 16 measured enthalpies of reductive elimination (of H2, CH4, SiH4 or a halogen, mostly from groups 13 and 14), ωB97M-V is off by a mean of 11 kJ/mol (3.7%), and passes the marks that were set beforehand.", "check_of_the_search": "Of 139 random reactions that were searched again, with 2.5 times the effort and other random starts, 0 of 263 species and 2 of 32 saddles came out over 4 kJ/mol lower. The largest fall in a barrier was 41 kJ/mol (13%). The reaction enthalpies moved by a mean of 0.1 kJ/mol (0.04%). That leaves out 1 whose repeat hadn't ended.", "products_less_reactants": {"enthalpy_at_298_K_kJ_per_mol": {"ωB97M-V": 130.7, "PBE0-D3(BJ)": 144.2, "r²SCAN-D4": 136.0, "ωB97M(2)": 130.1, "CCSD(T)": 123.7}, "agreement": "The 5 values agree on its sign. They span 20 kJ/mol, or 16% of ωB97M-V's.", "its_parts_kJ_per_mol": {"ωB97M-V electronic energy": 145.1, "spin–orbit shift": 0.0, "PBE0-D3(BJ) zero-point energy": -19.3, "heating to 298 K": 5.0}, "PBE0-D3(BJ)_entropy_at_298_K_J_per_mol_K": 138, "ωB97M-V_Gibbs_energy_at_1_bar_kJ_per_mol": {"298 K": 89, "500 K": 61, "700 K": 33}, "D3(BJ)_dispersion's_part_of_PBE0's_value_kJ_per_mol": 6.4}, "barrier": {"path": "One step, in the reactant's spin, in which a hydrogen moves from the ligand's β carbon to the centre, through a four-membered ring. No other mechanism was searched, and one may be faster.", "no_result": "The search found no saddle point that joins these reactants and products, but only one that swaps two of the molecule's hydrogens."}, "species": [{"species": "BH2(nPr)", "name": "propylborane", "formula": "C3H9B", "spin": "singlet", "starts_relaxed": {"by the learned potential": 32, "by DFT, until clearly higher": 2}, "in_PBE0-D3(BJ)": {"bonds_to_the_centre": [{"ligand": "H", "count": 2, "distances_Å": {"B–H": 1.2}, "bond_order": 0.98, "relaxed_force_constant_N_per_m": 364, "ligand's_intrinsic_charge_e": 0.01}, {"ligand": "nPr", "count": 1, "distances_Å": {"B–C": 1.548}, "bond_order": 1.08, "relaxed_force_constant_N_per_m": 381, "ligand's_intrinsic_charge_e": -0.09}], "angles_degrees": {"C–B–H": [120, 121], "H–B–H": [118]}, "centre's_charge_e": {"intrinsic": 0.06, "Bader": 1.93}, "dipole_moment_D": 0.76, "highest_filled_level_eV": -8.64, "orbital_gap_eV": 7.43, "zero_point_energy_kJ_per_mol": 297.3, "entropy_at_298_K_J_per_mol_K": 314, "strongest_harmonic_infrared_bands_[cm⁻¹,km/mol]": [[2559, 106], [2635, 148], [3038, 41], [3108, 50], [3119, 35]], "atoms_Å": "B 0.000 0.000 0.000; H 0.485 0.786 0.766; H -1.139 -0.331 0.171; C 1.978 1.346 -2.171; C 2.171 0.002 -1.490; C 0.842 -0.647 -1.126; H 1.435 2.038 -1.521; H 2.932 1.812 -2.427; H 1.401 1.239 -3.093; H 2.766 0.138 -0.581; H 2.752 -0.656 -2.143; H 0.238 -0.848 -2.019; H 1.011 -1.658 -0.706"}}, {"species": "BH3", "name": "borane", "formula": "H3B", "spin": "singlet", "starts_relaxed": {"by the learned potential": 16, "by DFT, until clearly higher": 3}, "in_PBE0-D3(BJ)": {"bonds_to_the_centre": [{"ligand": "H", "count": 3, "distances_Å": {"B–H": 1.193}, "bond_order": 1.0, "relaxed_force_constant_N_per_m": 381, "ligand's_intrinsic_charge_e": 0.03}], "angles_degrees": {"H–B–H": [120]}, "centre's_charge_e": {"intrinsic": -0.08, "Bader": 1.89}, "dipole_moment_D": 0.0, "highest_filled_level_eV": -9.92, "orbital_gap_eV": 7.94, "zero_point_energy_kJ_per_mol": 68.6, "entropy_at_298_K_J_per_mol_K": 188, "strongest_harmonic_infrared_bands_[cm⁻¹,km/mol]": [[1148, 78], [1192, 23], [2695, 246]], "atoms_Å": "B 0.000 0.000 0.000; H 0.316 -0.720 -0.897; H -0.012 1.182 -0.160; H -0.305 -0.462 1.056"}}, {"species": "propene", "name": "propene", "formula": "C3H6", "smiles": "C=CC", "spin": "singlet"}], "run_times": ["search over shapes, conformers and spins, with the learned potential OrbMol-v2, 3 runs (4 to 13 atoms): 13 to 34 s each on 4 vCPUs (AMD EPYC, Intel Xeon).", "PBE0-D3(BJ) relaxations and vibrations, in the DFT code, 3 runs (4 to 13 atoms): 7 to 73 s each on 4 vCPUs (AMD EPYC).", "single points in four functionals, with PBE0's charges and bond orders, in the DFT code, 5 runs (4 to 13 atoms): 12 to 79 s each on 4 vCPUs (AMD EPYC).", "CCSD(T) in a triple-zeta basis, and MP2 in a quadruple-zeta one, in the DFT code, 4 runs (9 to 13 atoms): 7 to 41 s each on 8 vCPUs (AMD EPYC).", "CCSD(T) in a triple-zeta basis, and MP2 in a quadruple-zeta one, in the DFT code (4 atoms): 3 s on 4 vCPUs (AMD EPYC).", "search for the saddle point, with the learned potential OrbMol-v2 (13 atoms): 99 s on 4 vCPUs (AMD EPYC).", "PBE0-D3(BJ) saddle search and vibrations, in the DFT code (13 atoms): 290 s on 4 vCPUs (AMD EPYC).", "ωB97M-V saddle search, relaxations and vibrations, in the DFT code (13 atoms): 245 s on 8 vCPUs (AMD EPYC)."]}